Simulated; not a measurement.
{"formula": "ScWSi", "space_group": "Pnma", "property": "orbital make-up of the electronic states", "method": {"name": "r²SCAN, with Löwdin's projections of the states", "program": "our DFT code", "known_error": "In our tests on 61 crystals, our DFT code and VASP agreed within 0.05 eV on a centre and 1 point on a share nine times in ten, but another choice of orbitals often changes a share by 10 to 60% of itself, and typically moves a centre by 0.1 eV, or by 0.3 for an early metal's d and 0.7 for a metal's p."}, "notes": ["Our DFT code projects the states on free atoms' orbitals, made orthogonal by Löwdin's method, and our own script averages over energy, so counts and shares are approximate.", "A shell's centre is the mean energy of the middle 80% of its filled states, over all its element's atoms, and its marks are the means around their 10% and 90% points. Its count includes its share of the bonds, so a formally empty shell has one too.", "Energies are from the Fermi level, and states are counted down to −17 eV. A shell may have gaps between its marks, so its centre is a mean and needn't be a level. Weight in a distant band can pull a mark far out, and the centre too.", "Densities of states are of both spins, and are converged to about 5%, except beside narrow peaks and in dips. Those at the Fermi level are averaged over about 0.1 eV, so beside a steep edge they take in its tail.", "The rest of the states lies in shells that aren't named, such as most elements' outer s, or in no orbital, as between the atoms. Most metals' empty p shells aren't projected on, so their neighbours' counts and shares take in part of that weight.", "The d shell of Sc is wide enough to take in part of the neighbours' states, so its weight in the filled states and at the Fermi level can be too high.", "These states are calculated without spin–orbit coupling, which would split W 5d."], "values": {"filled_shells": {"Sc 3d": {"electrons_per_atom": 1.9, "centre_eV": -1.7, "lower_mark_eV": -5.6, "upper_mark_eV": -0.3}, "W 5d": {"electrons_per_atom": 5.1, "centre_eV": -2.31, "lower_mark_eV": -5.1, "upper_mark_eV": -0.6}, "Si 3p": {"electrons_per_atom": 3.1, "centre_eV": -3.08, "lower_mark_eV": -5.1, "upper_mark_eV": -1.0}}, "states_at_the_fermi_level_per_eV_per_atom": 0.41, "mean_states_per_eV_per_atom_in_ranges_from_the_fermi_level": {"−1.5 to 0 eV": 0.78, "−0.3 to 0 eV": 0.51, "0 to 0.3 eV": 0.36, "0 to 1.5 eV": 0.39}, "shares_at_the_fermi_level_percent": {"W 5d": 44, "Sc 3d": 41, "Si 3p": 7, "the rest": 8}, "states_at_the_fermi_level_per_eV_per_atom_of_its_element": {"Sc 3d": 0.51, "W 5d": 0.54, "Si 3p": 0.085}}, "structure": {"cell": {"a": 7.009, "b": 3.535, "c": 8.159}, "sites": [["Sc", "4c", 0.0418, 0.25, 0.1641], ["W", "4c", 0.1263, 0.25, 0.5567], ["Si", "4c", 0.2583, 0.25, 0.8586]], "relaxed_in": "r²SCAN", "starting_structure": "a calculated one from the Open Quantum Materials Database"}, "ground_state": {"method": "r²SCAN", "program": "our DFT code", "energy_above_hull_meV_per_atom": 4, "magnetic_order": "none"}, "notes_on_the_results": {"notes": ["Within 1.5 eV of the Fermi level the density of states, per eV and atom and averaged over about 0.1 eV, is highest (1.03) at −0.80 eV. Within 1.5 eV of the Fermi level it is lowest (0.20) at +0.55 eV."]}, "run_times": {"this_property": ["Our DFT code, r²SCAN single point with density of states (12 atoms, 250 k-points, 1,520-point k-mesh for the density of states): 32 s on 16 vCPUs (AMD EPYC)."]}}